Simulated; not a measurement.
{"formula": "C7H12N4O5", "space_group": "P2_1", "property": "electric field gradients and quadrupole couplings", "method": {"name": "r²SCAN+rVV10", "program": "dft", "known_error": "In our tests on 74 crystals, 83 quadrupole couplings of various elements lay typically 10% from the measured ones, and within 25% four times in five, though small ones can be far off."}, "notes": ["The gradients are for atoms at rest. Vzz is the tensor's principal value of largest size. A coupling is the size of eQVzz/h, for the isotope's tabulated quadrupole moment Q (Stone, IAEA, INDC(NDS)-0833, 2021). A site's number counts its element's sites in the structure's order.", "Our tests had no ²H, and no ¹⁴N in a molecule. Where water or a CH₃, NH₃ or NH₄ group turns, a measured coupling is an average, and can be far smaller.", "The remaining notes are on the crystal's structure and ground state.", "In a crystal of molecules, the gap in r²SCAN+rVV10 was typically 35 to 45% narrower than by G₀W₀ in our tests."], "caution": "Some of these results are doubtful; see the notes after them.", "structure": {"cell": {"a": 7.041, "b": 6.087, "c": 11.205, "beta": 105.65}, "sites": [["C", "2a", 0.0397, 0, 0.0973], ["C", "2a", 0.1273, 0.4703, 0.5056], ["C", "2a", 0.1289, 0.3953, 0.8641], ["C", "2a", 0.2323, 0.8682, 0.1314], ["C", "2a", 0.2774, 0.2153, 0.235], ["C", "2a", 0.2942, 0.3223, 0.3607], ["C", "2a", 0.3473, 0.9729, 0.2535], ["H", "2a", -0.0045, 0.0323, -0.0022], ["H", "2a", 0.0246, -0.0025, 0.4927], ["H", "2a", -0.0001, 0.3615, 0.3193], ["H", "2a", 0.081, 0.354, 0.7655], ["H", "2a", 0.1743, 0.2447, 0.9174], ["H", "2a", 0.1957, 0.3546, 0.5793], ["H", "2a", 0.2094, 0.6245, 0.522], ["H", "2a", 0.2063, 0.6954, 0.1485], ["H", "2a", 0.3076, 0.7619, -0.0167], ["H", "2a", 0.3911, 0.8792, 0.426], ["H", "2a", 0.4153, 0.4698, 0.9149], ["H", "2a", 0.5068, 0.96, 0.2679], ["O", "2a", 0.0842, 0.2099, 0.1613], ["O", "2a", 0.2831, 0.8764, 0.3493], ["O", "2a", 0.2887, 0.5477, 0.8867], ["O", "2a", 0.3391, 0.8882, 0.0412], ["O", "2a", 0.4614, 0.343, 0.4313], ["N", "2a", 0.1281, 0.379, 0.3863], ["N", "2a", 0.2978, 0.9983, 0.7382], ["N", "2a", 0.3934, 0.3436, 0.165], ["N", "2a", 0.447, 0.9182, 0.778]], "relaxed_in": "r²SCAN+rVV10", "starting_structure": "a measured one from the Crystallography Open Database"}, "values": {"sites": {"C1": {"Vzz_1e21_V_per_m2": 4.5, "asymmetry": 0.07}, "C2": {"Vzz_1e21_V_per_m2": 3.35, "asymmetry": 0.09}, "C3": {"Vzz_1e21_V_per_m2": 3.88, "asymmetry": 0.25}, "C4": {"Vzz_1e21_V_per_m2": 3.25, "asymmetry": 0.3}, "C5": {"Vzz_1e21_V_per_m2": -3.29, "asymmetry": 0.67}, "C6": {"Vzz_1e21_V_per_m2": 3.14, "asymmetry": 0.27}, "C7": {"Vzz_1e21_V_per_m2": 2.59, "asymmetry": 0.53}, "H1": {"Vzz_1e21_V_per_m2": 2.68, "asymmetry": 0.05, "isotope": "2H", "quadrupole_coupling_size_MHz": 0.185, "highest_NQR_line_MHz": 0.141}, "H2": {"Vzz_1e21_V_per_m2": 2.77, "asymmetry": 0.07, "isotope": "2H", "quadrupole_coupling_size_MHz": 0.192, "highest_NQR_line_MHz": 0.147}, "H3": {"Vzz_1e21_V_per_m2": 3.47, "asymmetry": 0.17, "isotope": "2H", "quadrupole_coupling_size_MHz": 0.239, "highest_NQR_line_MHz": 0.19}, "H4": {"Vzz_1e21_V_per_m2": 2.63, "asymmetry": 0.07, "isotope": "2H", "quadrupole_coupling_size_MHz": 0.182, "highest_NQR_line_MHz": 0.14}, "H5": {"Vzz_1e21_V_per_m2": 2.62, "asymmetry": 0.08, "isotope": "2H", "quadrupole_coupling_size_MHz": 0.181, "highest_NQR_line_MHz": 0.139}, "H6": {"Vzz_1e21_V_per_m2": 2.71, "asymmetry": 0.07, "isotope": "2H", "quadrupole_coupling_size_MHz": 0.187, "highest_NQR_line_MHz": 0.144}, "H7": {"Vzz_1e21_V_per_m2": 2.71, "asymmetry": 0.07, "isotope": "2H", "quadrupole_coupling_size_MHz": 0.187, "highest_NQR_line_MHz": 0.144}, "H8": {"Vzz_1e21_V_per_m2": 2.62, "asymmetry": 0.05, "isotope": "2H", "quadrupole_coupling_size_MHz": 0.181, "highest_NQR_line_MHz": 0.138}, "H9": {"Vzz_1e21_V_per_m2": 2.9, "asymmetry": 0.2, "isotope": "2H", "quadrupole_coupling_size_MHz": 0.2, "highest_NQR_line_MHz": 0.16}, "H10": {"Vzz_1e21_V_per_m2": 3.26, "asymmetry": 0.18, "isotope": "2H", "quadrupole_coupling_size_MHz": 0.225, "highest_NQR_line_MHz": 0.179}, "H11": {"Vzz_1e21_V_per_m2": 3.22, "asymmetry": 0.15, "isotope": "2H", "quadrupole_coupling_size_MHz": 0.222, "highest_NQR_line_MHz": 0.175}, "H12": {"Vzz_1e21_V_per_m2": 2.64, "asymmetry": 0.05, "isotope": "2H", "quadrupole_coupling_size_MHz": 0.182, "highest_NQR_line_MHz": 0.139}, "O1": {"Vzz_1e21_V_per_m2": 18.2, "asymmetry": 0.93, "isotope": "17O", "quadrupole_coupling_size_MHz": 11.2, "highest_NQR_line_MHz": 3.01}, "O2": {"Vzz_1e21_V_per_m2": 16.5, "asymmetry": 0.92, "isotope": "17O", "quadrupole_coupling_size_MHz": 10.2, "highest_NQR_line_MHz": 2.74}, "O3": {"Vzz_1e21_V_per_m2": -15.7, "asymmetry": 0.98, "isotope": "17O", "quadrupole_coupling_size_MHz": 9.73, "highest_NQR_line_MHz": 2.58}, "O4": {"Vzz_1e21_V_per_m2": 15.9, "asymmetry": 1.0, "isotope": "17O", "quadrupole_coupling_size_MHz": 9.86, "highest_NQR_line_MHz": 2.61}, "O5": {"Vzz_1e21_V_per_m2": -13.4, "asymmetry": 0.52, "isotope": "17O", "quadrupole_coupling_size_MHz": 8.3, "highest_NQR_line_MHz": 2.38}, "N1": {"Vzz_1e21_V_per_m2": -6.97, "asymmetry": 0.33, "Vzz_axis": "at 90° to the line to its nearest atom, an H", "isotope": "14N", "quadrupole_coupling_size_MHz": 3.44, "highest_NQR_line_MHz": 2.87}, "N2": {"Vzz_1e21_V_per_m2": 4.21, "asymmetry": 0.56, "Vzz_axis": "at 87° to its shortest bond (to N)", "isotope": "14N", "quadrupole_coupling_size_MHz": 2.08, "highest_NQR_line_MHz": 1.85}, "N3": {"Vzz_1e21_V_per_m2": 9.44, "asymmetry": 0.48, "Vzz_axis": "at 17° to its shortest bond (to N)", "isotope": "14N", "quadrupole_coupling_size_MHz": 4.67, "highest_NQR_line_MHz": 4.06}, "N4": {"Vzz_1e21_V_per_m2": 1.17, "asymmetry": 0.97, "Vzz_axis": "at 60° to its shortest bond (to N)", "isotope": "14N", "quadrupole_coupling_size_MHz": 0.579, "highest_NQR_line_MHz": 0.574}}}, "ground_state": {"method": "r²SCAN+rVV10", "program": "dft", "energy_above_hull_meV_per_atom": 299, "magnetic_order": "none"}, "notes_on_the_results": {"notes": ["By Löwdin's projections, N1's p orbital along the axis of Vzz holds 1.57 electrons, and the two across it 1.24 each on average; N2's p orbital along the axis of Vzz holds 1.05 electrons, and the two across it 1.26 each on average; N3's p orbital along the axis of Vzz holds 1.00 electrons, and the two across it 1.42 each on average. These counts move charge from anions to cations, so they compare only between sites with like neighbours, and to about 0.03 electron. In our tests such counts followed large changes of a gradient, but not always those of about 10%.", "Where the asymmetry is near 1, Vzz's sign and axis say little.", "The remaining notes are on the crystal's structure and ground state.", "Its volume ends 7% smaller than in the measured structure from which it began. The calculation leaves out thermal and zero-point expansion."]}, "run_times": {"this_property": ["r²SCAN+rVV10 single point with electric field gradients (56 atoms, 90 k-points): 33 s on 16 vCPUs (Intel Xeon).", "r²SCAN+rVV10 single point (56 atoms, 90 k-points): 63 s on 16 vCPUs (Intel Xeon).", "Together these used 26 vCPU-minutes."]}}